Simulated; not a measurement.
{"material": "amorphous Si₈₇K₁₃ oxide", "family": "silicate glasses and oxynitrides", "design": {"base": "Si", "second": "K", "second_percent": 13, "third": null, "third_percent": 0, "fourth": null, "fourth_percent": 0, "nitrogen": 0}, "nominal_atomic_percent": {"K": 4.63, "O": 64.35, "Si": 31.02}, "method": "The learned potential PET-MAD-S 1.6 cooled 6 melts of about 100 atoms (starting temperature 4000 to 4500 K) at 89 to 99 K/ps, with its pressure corrected to DFT's, to 45% of their starting temperature, and then to 300 K in a few ps. r²SCAN+rVV10 then relaxed each glass's atoms and volume at 0 K. Springs kept the hot anions from pairing. So fast a quench leaves more disorder than a real glass has, and the composition may really crystallise or unmix. VASP then calculated the cells in r²SCAN+rVV10 at one k-point, without spin. A cell counts as relaxed if no force is over 0.15 eV/Å. A learned potential proposes how the ions follow a strain or a field, and directions in which it slides are pinned. That can leave one cell's modulus a fifth too high. The moduli are Voigt's averages, an upper bound. Neighbours are counted within 1.32 times the cation's usual distance to its three nearest anions, and their means are over the cations. The mean bond length averages each kind of bond's median. The formation energy is from the elements' crystals and molecules, whose runs had their own cutoff and k-meshes, with no correction. The electrons' responses are plain r²SCAN's. The spectrum is of independent electrons on a finer mesh, with the empty bands raised by HSE06's shift. Tauc's line is fitted where α is 30,000 to 200,000 per cm, and no gap is given where it ends well below the cells' lowest transitions. The index is at 633 nm, from ε∞ in a finite field, with that spectrum's dispersion.", "check_against_measurements": {"summary": "Against measurements on dense films and bulk glasses of oxides and oxynitrides, this method's mean error, and its root-mean-square error in a change, were: density 1% low and 5% (45 cases); Young's modulus 18% low and 21% (29 cases); index 1% high and 3% (34 cases); dielectric constant κ 3% low and 37% (76 cases); Tauc gap 13% low and 23% (31 cases, and 1 with no value). Over amorphous materials of all sorts, they were 1% high and 2% for 50 bond lengths, and 1% high and 13% for 53 coordination numbers. No formation energy or thermal conductivity was compared.", "properties": {"density": {"bar": "met", "least_change_taken_as_resolved": "12%"}, "Young's modulus": {"bar": "missed, with an error in a change of 21% (23% among films), against a bar of 11% and 64% for predicting no change", "least_change_taken_as_resolved": "26%"}, "refractive index": {"bar": "missed, with an error in a change of 4.1% among films, against a bar of 3.5% and 19% for predicting no change", "least_change_taken_as_resolved": "7%"}, "dielectric constant κ": {"bar": "missed, with an error in a change of 37% (45% among films), against a bar of 15% and 90% for predicting no change", "least_change_taken_as_resolved": "45%"}, "Tauc gap": {"bar": "missed, with an error in a change of 23%, against a bar of 9% and 39% for predicting no change", "least_change_taken_as_resolved": "26%"}, "mean bond length": {"bar": "missed, with an error in a change of 2.7% among films, against a bar of 2% and 22% for predicting no change", "least_change_taken_as_resolved": "4%"}, "mean coordination number": {"bar": "missed, with an error in a change of 13% (15% among films), against a bar of 10% and 69% for predicting no change", "least_change_taken_as_resolved": "17%"}}}, "density_g_per_cm3": {"mean": 2.202, "standard_error": 0.024, "cells": 6}, "youngs_modulus_gpa": {"mean": 52.845, "standard_error": 3.987, "cells": 6}, "refractive_index": {"mean": 1.464, "standard_error": 0.005, "cells": 4}, "static_dielectric_constant": {"mean": 4.552, "standard_error": 0.179, "cells": 4}, "tauc_gap_ev": {"mean": 7.108, "standard_error": 0.112, "cells": 4}, "mean_coordination": {"mean": 4.379, "standard_error": 0.025, "cells": 6}, "mean_bond_length_angstrom": {"mean": 1.902, "standard_error": 0.019, "cells": 6}, "formation_energy_ev_per_atom": {"mean": -2.933, "standard_error": 0.004, "cells": 6}, "reuss_lower_bound_on_youngs_modulus_gpa": 42.154, "neighbours": {"K": {"O": {"number": 6.821, "median_distance_angstrom": 3.0}}, "O": {"K": {"number": 0.495, "median_distance_angstrom": 3.0}, "Si": {"number": 1.933, "median_distance_angstrom": 1.621}}, "Si": {"O": {"number": 4.011, "median_distance_angstrom": 1.621}}}, "spectrum": {"note": "Near and below the gap it includes the defect states that so fast a quench leaves.", "photon_energy_ev": [6.1, 6.6, 7.1, 7.6, 8.1, 8.6, 9.1, 9.6, 10.1], "epsilon_2": [0.026, 0.04, 0.058, 0.088, 0.143, 0.253, 0.442, 0.725, 0.963]}, "notes_on_the_results": {"remarks": ["HSE06's highest filled and lowest empty levels at Γ, which may be a defect's, lie 4.83, 5.19, 4.76, 5.47 eV apart in the cells. It puts the six levels on each side of the gap 0.99 eV further apart, on average, than r²SCAN does.", "Tauc's line is fitted to the cells' mean r²SCAN spectrum of independent electrons, raised by that much, where α is 30,000 to 200,000 cm⁻¹. α first reaches 10,000 cm⁻¹ at 6.90 eV and 100,000 cm⁻¹ at 9.00 eV.", "The cells' own indices are 1.474, 1.469, 1.452, 1.459, and those cells' mean density is 2.227 g/cm³."]}, "run_times": ["melt and quench on the learned potential PET-MAD-S 1.6 (with VASP's single points, to correct its pressure), 6 runs (99 to 102 atoms): 6,713 to 7,919 s each on 4 vCPUs (AMD EPYC).", "r²SCAN+rVV10 relaxation in VASP, 6 runs (99 to 102 atoms): 317 to 1,344 s each on 16 vCPUs (AMD EPYC, Intel Xeon).", "r²SCAN response to a field in VASP, 4 runs (99 to 102 atoms): 854 to 1,623 s each on 16 vCPUs (AMD EPYC, Intel Xeon).", "r²SCAN response to a field in VASP (again, by damped steps, as the Born charges had missed their sum rule), 4 runs (99 to 102 atoms): 1,215 to 3,029 s each on 16 vCPUs (AMD EPYC, Intel Xeon).", "r²SCAN+rVV10 force constants in VASP, 4 runs (99 to 102 atoms): 513 to 680 s each on 16 vCPUs (AMD EPYC).", "r²SCAN+rVV10 elastic constants in VASP, 6 runs (99 to 102 atoms): 874 to 1,352 s each on 16 vCPUs (AMD EPYC, Intel Xeon).", "HSE06 levels in VASP, 4 runs (99 to 102 atoms): 148 to 213 s each on 16 vCPUs (AMD EPYC).", "r²SCAN optical spectrum in VASP, 4 runs (99 to 102 atoms): 396 to 865 s each on 16 vCPUs (AMD EPYC)."]}